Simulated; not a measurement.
{"formula": "Nb3WSe8", "space_group": "Cm", "property": "Bader charges", "method": {"name": "r²SCAN+rVV10, with Bader's analysis of the density", "program": "our DFT code", "known_error": "In our tests on over 100 crystals, our DFT code's and VASP's mean charges of an element differed by 0.01 e in the median, and by about 0.3 e at most, in perchlorates, where our DFT code's match a calculation with all the electrons."}, "notes": ["Sites are numbered by element in the order of the structure's list, and are given only where an element's atoms differ by 0.05 e or more.", "A Bader charge is not an oxidation state: in a salt it's usually smaller, and in an alloy it also counts how the atoms share the space.", "Our own script averages the atoms' charges, and gives any maximum of the density on a bond between two like atoms of a non-metal or metalloid to those atoms.", "Electrons between the atoms, as in an electride, count as an atom's unless the density has a maximum there.", "The values leave out spin–orbit coupling.", "The remaining notes are on the crystal's structure and ground state.", "r²SCAN+rVV10 can give a metal moments that are too large, or that the real one lacks, and can choose the wrong order."], "caution": "The crystal's structure or ground state is in some doubt; see the notes after the results.", "structure": {"cell": {"a": 25.885, "b": 3.423, "c": 5.935, "beta": 94.3}, "sites": [["Nb", "2a", 0, 0, 0], ["Nb", "2a", 0.2501, 0, 0.7396], ["Nb", "2a", 0.4998, 0, 0.5026], ["W", "2a", 0.7502, 0, 0.2614], ["Se", "2a", 0.0649, 0, 0.3554], ["Se", "2a", 0.1878, 0, 0.0678], ["Se", "2a", 0.3126, 0, 0.1087], ["Se", "2a", 0.4346, 0, 0.8126], ["Se", "2a", 0.5656, 0, 0.8553], ["Se", "2a", 0.6848, 0, 0.5579], ["Se", "2a", 0.8157, 0, 0.6009], ["Se", "2a", 0.9351, 0, 0.3126]], "relaxed_in": "r²SCAN+rVV10", "starting_structure": "a calculated one from the Alexandria database"}, "values": {"mean_charges_e": {"Nb": 1.51, "W": 1.18, "Se": -0.72}, "charges_of_unlike_sites_e": {"Se1": -0.76, "Se2": -0.65, "Se3": -0.65, "Se4": -0.76, "Se5": -0.76, "Se6": -0.69, "Se7": -0.69, "Se8": -0.76}, "mean_basin_volumes_Å3": {"Nb": 13.6, "W": 15.1, "Se": 25.8}}, "ground_state": {"method": "r²SCAN+rVV10", "program": "our DFT code", "energy_above_hull_meV_per_atom": 12, "magnetic_order": "antiferromagnetic"}, "notes_on_the_results": {"notes": ["The remaining notes are on the crystal's structure and ground state.", "The ground state's bands, in r²SCAN+rVV10, touch or overlap only slightly, and that functional can close a real gap."]}, "run_times": {"this_property": ["Our DFT code, r²SCAN+rVV10 single point with Bader charges (24 atoms, 196 k-points, spin-polarised): 4.7 min on 16 vCPUs (Intel Xeon)."]}}